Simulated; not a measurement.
{"formula": "HfNiCuIn", "space_group": "F-43m", "property": "surface energy and work function", "of": {"face": "(1 1 0)", "termination": "HfNiCuIn, with HfNiCuIn at 2.22 Å beneath it as cut"}, "method": {"name": "r²SCAN on a slab", "program": "dft", "known_error": "In our r²SCAN tests, work functions were 0.2 eV too low on average and up to 0.7 (37 faces of 16 crystals), and five elements' mean surface energies within 21% of measurement; compounds' are untested."}, "notes": ["The slab has no spin, so any moment that Ni would take up at the face is left out.", "The surface stress is rough: in our test on one face of a metal, it went from 0.8 to 1.9 N/m with the mesh and the thickness.", "The cut breaks 14.3 Hf–In (3.14 Å), 14.3 Ni–Cu (3.14 Å), 7.2 Cu–In (2.72 Å), 7.2 Hf–Cu (2.72 Å), 7.2 Hf–Ni (2.72 Å) and 7.2 Ni–In (2.72 Å) bonds per nm², for the two new faces together.", "The slab is bare and stoichiometric. A learned potential (PET-OMat) chose its cut and starting positions, from which r²SCAN relaxed it. A reconstruction may have been missed, and no other thickness was tried.", "The values leave out spin–orbit coupling."], "values": {"surface_energy_J_per_m2": 1.73, "work_function_eV": 4.27, "tensile_surface_stress_averaged_over_directions_N_per_m": 2.2, "outer_atoms_move_out_from_slab_middle_A": {"Hf": -0.01, "Ni": -0.18, "Cu": -0.03, "In": 0.1}}, "structure": {"cell": {"a": 6.284}, "sites": [["Hf", "4a", 0, 0, 0], ["Ni", "4c", 0.25, 0.25, 0.25], ["Cu", "4d", 0.75, 0.75, 0.75], ["In", "4b", 0.5, 0.5, 0.5]], "relaxed_in": "r²SCAN", "starting_structure": "a calculated one from the Alexandria database", "slab": {"atoms": 28, "thickness_A": 15.6, "surface_cell": {"a": 4.44, "b": 6.28, "gamma": 90.0}}}, "ground_state": {"method": "r²SCAN", "program": "dft", "energy_above_hull_meV_per_atom": 13, "magnetic_order": "none"}, "run_times": {"this_property": ["The learned potential PET-OMat, first guess at the structure, which DFT may not use (4 atoms): 9 s on 4 vCPUs (AMD EPYC).", "The learned potential PET-OMat, screening and relaxations of candidate slabs, 3 runs (at most 112 atoms): from 20 s (1 face) to 72 s (8 faces) on 16 vCPUs, summing to 2.0 min.", "r²SCAN relaxation in a fixed cell, 6 runs (cell with vacuum): from 27 s (16 atoms, 81 k-points, 5 steps) to 2.0 min (28 atoms, 54 k-points, 5 steps) on 16 vCPUs, summing to 6.2 min.", "r²SCAN single point, 8 runs: from 9 s (16 atoms, 169 k-points, cell with vacuum) to 4.2 min (40 atoms, 91 k-points, cell with vacuum) on 16 vCPUs, summing to 11 min.", "r²SCAN single point, 4 runs: from 64 s (4 atoms, 3,042 k-points) to 2.2 min (4 atoms, 3,510 k-points) on 4 vCPUs (Intel Xeon), summing to 6.5 min.", "Together these used 5.5 vCPU-hours.", "These runs were for 6 cuts of its faces together."]}}